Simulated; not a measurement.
{"formula": "MoSe2", "space_group": "P6_3/mmc", "property": "an insulator's band gap by Slater's half-occupation idea, a semilocal stand-in for GW", "method": {"name": "the DFT-1/2 method, starting from the crystal as relaxed in r²SCAN+rVV10", "program": "VASP 6.6.1; Quantum ESPRESSO 7.5 for the free atoms' tabulated potentials", "run_in": "PBEsol-1/2", "in_general": "Ferreira, Marques and Teles's method (2008) adds to PBEsol the change in an atom's potential on losing half an electron, cut off to give the widest gap. It is self-consistent, without spin–orbit coupling. Against Tran and Blaha's measured gaps (2017), ours average 0.3 eV too wide for 32 semiconductors (at worst 1.0), and too narrow for five wide-gap oxides (0.5), seven wide-gap halides (1.0), and copper(I) oxide and halides (0.9). Quantum ESPRESSO's atomic code gives that change in the potential, and VASP the levels. Our own scripts trim the change, add it to the PAW data, choose the shells and radii, and find the band edges.", "caveats": ["Its base functional and its rule for d shells were kept here partly because the alternatives overshot measured gaps further, and this crystal may have been among those compared."]}, "caution": "Some of these results are doubtful; see the notes after them.", "values": {"band_gap_in_PBEsol-1/2_in_eV": 1.3, "excess_of_the_least_direct_gap_over_the_band_gap_in_PBEsol-1/2_in_eV": 0.1}, "structure": {"cell": {"a": 3.305, "c": 13.092}, "sites": [["Mo", "2c", "1/3", "2/3", 0.25], ["Se", "4f", "1/3", "2/3", 0.6234]], "relaxed_in": "r²SCAN+rVV10", "starting_structure": "a calculated one from the Materials Project"}, "notes_on_the_results": {"notes": ["Band gap in PBEsol-1/2, by VASP, on the structure that r²SCAN+rVV10 gave: 1.30 eV, indirect, from Γ to a point near k = (0.18, 0.18, 0). The least direct gap is 1.41 eV, at K. Here k is in the reciprocal axes of the conventional cell.", "In plain PBEsol, the valence top's projection on the atoms' orbitals is 68% Mo d and 24% Se p. Se 4p came to hold a quarter of it once another shell had been corrected. Half an electron was taken from each of Mo 4d and Se 4p.", "The radii were scanned on a coarser k-mesh, where plain PBEsol gives a gap of 0.85 eV. With Mo 4d's potential cut off at 1.75, 2.05 and 2.40 Å, the gap is 1.25, 1.31 and 1.20 eV, against 1.08 without it, so 2.00 Å was taken, at the peak of a curve through those. With Se 4p's potential cut off at 1.63, 1.90 and 2.23 Å, the gap is 1.24, 1.31 and 1.21 eV, against 1.08 without it, so 1.88 Å was taken, at the peak of a curve through those.", "With the correction, the projection is 71% Mo d and 22% Se p at the valence top, and 69% Mo d and 24% Se p at the conduction bottom. Both edges have much Mo d in them. The correction lowers all of a shell's orbitals alike, so the method is unreliable for such a gap.", "Band gap in r²SCAN+rVV10 itself, by our DFT code in the ground state: 0.98 eV, indirect, from Γ to a point near k = (0.18, 0.18, 0)."], "on_the_method": {"caveats": ["With the correction, the projection is 71% Mo d and 22% Se p at the valence top, and 69% Mo d and 24% Se p at the conduction bottom. Both edges have much Mo d in them. The correction lowers all of a shell's orbitals alike, so the method is unreliable for such a gap."]}}, "run_times": {"this_calculation": ["VASP, PBEsol-1/2 ground state and band-edge search, with the coarser runs that choose the correction (6 atoms, 243 k-points): 3.1 min on 16 vCPUs (AMD EPYC)."]}}